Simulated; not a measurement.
{"film": "amorphous In–Ga–Zn oxide (In:Ga:Zn = 3:1:2)", "defect": "an oxygen vacancy", "method": "Plane-wave PAW DFT in VASP 6.6.1, with the potentials In_d, Ga_d_GW, Zn, O and H, at 450 eV, in a periodic amorphous cell of about 72 metal atoms, made self-consistent at the one k-point (¼, ¼, ¼). Each run begins with a rough one in PBEsol, which in a charged cell gives a BRMIX warning, as it starts from neutral atoms. Every run is a single point at a structure that r²SCAN relaxed in our DFT code, in a cell that a learned potential had quenched. A defect's structure is a minimum from a search about one site. It needn't be the lowest there, nor its charge the stable one. The cell has one defect for about 100 O, and a uniform background cancels any charge. Its O are matched to the perfect film's by the least movement, which also names any vacant site, and a distance from the defect is from the nearest of that site and its H. r²SCAN and LAK are meta-GGAs, and HSE06 is a screened hybrid. A quadrupole coupling, as NMR sees it, is C_Q = eQV_zz/h, where V_zz is the largest principal value in size of the electric field gradient at the nucleus, with the atoms at rest and no spin. η is that tensor's asymmetry, from 0 to 1, and near 1 the sign of C_Q means little. Q is 2.85783 for ²H, −25.58 for ¹⁷O, 772 for ¹¹⁵In, 107 for ⁷¹Ga and 122 for ⁶⁷Zn, in mb (Pyykkö, Mol. Phys. 116, 1328, 2018), the last good to 8%. The cores are frozen, so their polarisation is left out. The atoms described are any H, any hydroxyl's O, the nearest metal to any H on metal and, where electrons are trapped, the nearby metal or pair of metals whose spheres gain most s electrons in r²SCAN. Beside an H, those must also match the metals that hold the electrons in our DFT code. If that leaves no O or no metal, the most changed one is added, which is that within 4 Å whose 1s level the defect moves most, up or down. In, Ga and Zn count as bonded to O within 2.65, 2.35 and 2.5 Å, and to H within 2.45, 2.2 and 2.25, and H to O within 1.3. Sites with no such form, which can be most of them, give no value. Two sites that lead to one form count once, and a quantity is over those that have it in all its methods.", "film's_making": "The film is modelled by 7 cubic, periodic and stoichiometric cells of 168 atoms, with no surface and no hydrogen of their own. A learned potential cooled each from a melt, at 10 K/ps from 1,900 to 700 K, at no pressure. 1 more of this film's cells was dropped for beginning to crystallise. r²SCAN relaxed the cells to zero pressure, though a cube keeps a shear stress of about 1 GPa, and aged them: it put a vacancy (neutral, and +2) or a proton at each O, or a hydride beside each metal atom, relaxed, undid that and relaxed again, and kept any form that was over 0.04 eV lower with no O–O or metal–metal bond. A wider search can still find lower ones. A sputtered or ALD film isn't made so, and its structure may differ.", "known_errors": "Against PySCF's r²SCAN with all electrons in 11 small molecules, the gradients at In, Ga and Zn were on average 10 to 12% too small with the usual potentials, and 2 to 4% with semicore ones, which free the next s and p shells. With either they were about 4% too small at O, and 3% too large at H. In four cells of amorphous InGaZnO₄, semicore potentials raised In's by 10%, Ga's by 9% and Zn's by 4%. No value here is corrected for that. In five defects' cells with the usual potentials, a cutoff of 600 eV or four k-points moved an element's in r²SCAN by under 1% on average. No larger cell was tried, and no second code has repeated a film.", "lab_check": "Against seven measured couplings of Zn, Ga and O in crystalline oxides and hydroxides, r²SCAN's median miss was 20%, which misses our bar of 15%, LAK's 20% and HSE06's 18%. r²SCAN's were 20 to 26% too small at three Ga, 43% at the one Zn, and up to 17% too large at three O. With semicore potentials, which we tried afterwards, its median miss was 18%. We found none at In or H, or in a film.", "summary_of": "Quadrupole couplings", "density_g/cm³": 6.19, "cells": 7, "the size of ¹¹⁵In's C_Q at a metal with a share of the trapped electrons at charge 0, in MHz": {"values": 31, "how_many_of_those_are_of_a_form_that": {"is shallow in r²SCAN, and may ionise in a larger cell": 11, "leaves a lasting rearrangement of the film": 9}, "mean": {"r²SCAN": 231, "LAK": 238, "HSE06": 247}, "standard_deviation": {"r²SCAN": 105, "LAK": 106, "HSE06": 111}, "least": {"r²SCAN": 96, "LAK": 100, "HSE06": 104}, "most": {"r²SCAN": 562, "LAK": 571, "HSE06": 593}, "mean_by_the_atom's_neighbours,_or_for_a_hydroxyl's_H_by_its_O's": {"3 O (6 values)": {"r²SCAN": 314, "LAK": 315, "HSE06": 330}, "4 O (14 values)": {"r²SCAN": 233, "LAK": 242, "HSE06": 251}, "5 O (11 values)": {"r²SCAN": 185, "LAK": 192, "HSE06": 198}}}, "the size of ¹¹⁵In's C_Q at the most changed metal within 4 Å at charge +2, in MHz": {"values": 17, "how_many_of_those_are_of_a_form_that": {"leaves a lasting rearrangement of the film": 5, "relaxes to another structure in HSE06": 1}, "mean": {"r²SCAN": 270, "LAK": 266, "HSE06": 285}, "standard_deviation": {"r²SCAN": 87, "LAK": 86, "HSE06": 91}, "least": {"r²SCAN": 81, "LAK": 81, "HSE06": 87}, "most": {"r²SCAN": 409, "LAK": 402, "HSE06": 432}, "mean_by_the_atom's_neighbours,_or_for_a_hydroxyl's_H_by_its_O's": {"4 O (4 values)": {"r²SCAN": 271, "LAK": 266, "HSE06": 287}, "5 O (11 values)": {"r²SCAN": 280, "LAK": 276, "HSE06": 296}}}, "the size of ¹⁷O's C_Q at the most changed O within 4 Å at charge +2, in MHz": {"values": 29, "how_many_of_those_are_of_a_form_that": {"lies over another that a wider search found at its site": 2, "leaves a lasting rearrangement of the film": 10, "relaxes to another structure in HSE06": 1}, "mean": {"r²SCAN": 3.49, "LAK": 3.27, "HSE06": 3.66}, "standard_deviation": {"r²SCAN": 1.23, "LAK": 1.12, "HSE06": 1.29}, "least": {"r²SCAN": 1.07, "LAK": 1.03, "HSE06": 1.17}, "most": {"r²SCAN": 6.18, "LAK": 5.76, "HSE06": 6.38}, "mean_by_the_atom's_neighbours,_or_for_a_hydroxyl's_H_by_its_O's": {"In2GaZn (6 values)": {"r²SCAN": 3.27, "LAK": 3.09, "HSE06": 3.43}, "In2Zn2 (5 values)": {"r²SCAN": 2.35, "LAK": 2.26, "HSE06": 2.47}, "In3 (3 values)": {"r²SCAN": 5.17, "LAK": 4.75, "HSE06": 5.47}, "InGaZn (3 values)": {"r²SCAN": 3.6, "LAK": 3.33, "HSE06": 3.79}}}, "the size of ¹⁷O's C_Q at the most changed O within 4 Å at charge 0, in MHz": {"values": 24, "how_many_of_those_are_of_a_form_that": {"is shallow in r²SCAN, and may ionise in a larger cell": 8, "leaves a lasting rearrangement of the film": 6}, "mean": {"r²SCAN": 3.17, "LAK": 2.98, "HSE06": 3.31}, "standard_deviation": {"r²SCAN": 1.27, "LAK": 1.19, "HSE06": 1.31}, "least": {"r²SCAN": 0.3}, "mean_by_the_atom's_neighbours,_or_for_a_hydroxyl's_H_by_its_O's": {"In3Zn (5 values)": {"r²SCAN": 1.92, "LAK": 1.8, "HSE06": 2.03}, "InGaZn2 (5 values)": {"r²SCAN": 3.35, "LAK": 3.13, "HSE06": 3.45}}}, "the size of ⁶⁷Zn's C_Q at the most changed metal within 4 Å at charge +2, in MHz": {"values": 12, "how_many_of_those_are_of_a_form_that": {"lies over another that a wider search found at its site": 2, "leaves a lasting rearrangement of the film": 5}, "mean": {"r²SCAN": 34.1, "LAK": 34.7, "HSE06": 34.7}, "standard_deviation": {"r²SCAN": 14.8, "LAK": 15.1, "HSE06": 15.1}, "least": {"r²SCAN": 14.1, "LAK": 14.4, "HSE06": 14.3}, "most": {"r²SCAN": 54.3, "LAK": 55.3, "HSE06": 55.0}, "mean_by_the_atom's_neighbours,_or_for_a_hydroxyl's_H_by_its_O's": {"3 O (5 values)": {"r²SCAN": 48.6, "LAK": 49.4, "HSE06": 49.4}, "4 O (6 values)": {"r²SCAN": 25.3, "LAK": 25.8, "HSE06": 25.9}}}, "the size of ⁷¹Ga's C_Q at a metal with a share of the trapped electrons at charge 0, in MHz": {"values": 6, "how_many_of_those_are_of_a_form_that": {"leaves a lasting rearrangement of the film": 1}, "mean": {"r²SCAN": 14.5, "LAK": 15.6, "HSE06": 15.3}, "standard_deviation": {"r²SCAN": 4.7, "LAK": 5.0, "HSE06": 5.1}, "least": {"r²SCAN": 9.8, "LAK": 11.1, "HSE06": 9.9}}}